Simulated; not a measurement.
{"formula": "Pd2NiAl", "space_group": "Fmmm", "property": "altermagnetism and spin splitting", "method": {"name": "r²SCAN", "program": "dft", "known_error": "Its classing of a given order agreed with a second analysis for all 137 antiferromagnets in our tests, so it is as sure as the calculated order and structure."}, "notes": ["The remaining notes are on the crystal's structure and ground state.", "r²SCAN can give a metal moments that are too large, or that the real one lacks, and can choose the wrong order."], "caution": "The crystal's structure or ground state is in some doubt; see the notes after the results.", "structure": {"cell": {"a": 6.858, "b": 7.847, "c": 7.929}, "sites": [["Pd", "8f", 0.25, 0.25, 0.25], ["Pd", "8g", 0.2099, 0, 0], ["Ni", "8h", 0, 0.2775, 0], ["Al", "8i", 0, 0, 0.2726]], "relaxed_in": "r²SCAN", "starting_structure": "a calculated one from the Alexandria database"}, "values": {"is_altermagnet": false, "largest_spin_moment_within_a_sphere_μB": 0.53}, "ground_state": {"method": "r²SCAN", "program": "dft", "energy_above_hull_meV_per_atom": 81, "magnetic_order": "antiferromagnetic", "kind_of_order_is_decided_in_this_method": false}, "notes_on_the_results": {"notes": ["In the calculated order, spins are parallel out to 3.46 Å, and opposed in all of the Ni–Ni pairs at 3.49 Å and in none at 3.99 Å. The real crystal's pattern can be another.", "It isn't an altermagnet, since a translation takes one spin's atoms to the other's, which makes the two spins' bands the same at every k-point. None of the orders that were searched is one.", "The remaining notes are on the crystal's structure and ground state.", "The magnetic order is undecided, since the lowest states are too close to rank with confidence."]}}